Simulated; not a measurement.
{"formula": "Gd3PdAl3Ge2", "space_group": "P-62m", "property": "plasma frequency and Fermi velocity", "method": {"name": "r²SCAN", "program": "The DFT code and BoltzTraP2 26.3.1", "known_error": "In our tests on 28 metals, its plasma frequencies missed the measured ones by 13% in the median and were mostly too high, most of all in the magnets Fe and FeSn, at 1.7 and 2.6 times the measured."}, "notes": ["BoltzTraP2 interpolated the bands from 1168 irreducible k-points. The sums over the Fermi surface are at 300 K, without spin–orbit coupling, averaged over magnetic domains. The plasma frequency is Drude's, unscreened. All electrons are taken to have one mean free path λ, which isn't calculated. Correlations that make electrons heavier are left out.", "These are the figures of the magnetic order that is given, and can change much with that order.", "The remaining notes are on the crystal's structure and ground state.", "r²SCAN can choose the wrong magnetic order in a metal."], "caution": "The crystal's structure or ground state is in some doubt; see the notes after the results.", "values": {"plasma_frequency_eV": 2.12, "rms_fermi_velocity_1e5_m_per_s": 3.25, "resistivity_times_mean_free_path_1e-16_ohm_m2": 37.8, "lowest_plasma_frequency_eV": 2.1, "highest_plasma_frequency_eV": 2.17, "resistivity_times_mean_free_path_along_best_axis_1e-16_ohm_m2": 37.4, "resistivity_times_mean_free_path_along_worst_axis_1e-16_ohm_m2": 38.0}, "structure": {"cell": {"a": 7.014, "c": 4.282}, "sites": [["Gd", "3f", 0.4147, 0, 0], ["Pd", "1a", 0, 0, 0], ["Al", "3g", 0.7694, 0, 0.5], ["Ge", "2d", "1/3", "2/3", 0.5]], "relaxed_in": "r²SCAN", "starting_structure": "a calculated one from the Open Quantum Materials Database"}, "ground_state": {"method": "r²SCAN", "program": "dft", "energy_above_hull_meV_per_atom": 0, "magnetic_order": "antiferromagnetic", "kind_of_order_is_decided_in_this_method": false}, "notes_on_the_results": {"notes": ["The plasma frequency is 2.10 eV in the ab plane and 2.17 along c, with a root mean square of 2.12. On their own k-mesh, these sums have 0.33 states per eV and atom at the Fermi level.", "The resistivity times λ is 38.0 × 10⁻¹⁶ Ω m² in the ab plane and 37.4 along c, with a harmonic mean of 37.8.", "The remaining notes are on the crystal's structure and ground state.", "The magnetic order is undecided, since the lowest states are too close to rank with confidence.", "In its magnetic order, a distortion strains the crystal by up to 0.2% and shifts atoms by up to 0.01 Å, which is averaged out in the structure that is given."]}, "run_times": {"this_property": ["r²SCAN single point with band energies, 10 runs (18 atoms, 288 k-points, spin-polarised): from 2.0 min to 6.5 min (both of those: bands at 320 k-points) on 16 vCPUs, summing to 46 min.", "BoltzTraP2, band interpolation and Boltzmann transport, 4 runs (18 atoms, 14 bands): from 4 s (64 irreducible k-points) to 11 s (1,168 irreducible k-points) on 4 vCPUs (AMD EPYC), summing to 23 s.", "Together these used 12 vCPU-hours."]}}